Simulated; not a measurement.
{"formula": "La4Ge2N", "space_group": "Cmce", "property": "plasma frequency and Fermi velocity", "method": {"name": "r²SCAN", "program": "The DFT code and BoltzTraP2 26.3.1", "known_error": "In our tests on 28 metals, its plasma frequencies missed the measured ones by 13% in the median and were mostly too high, most of all in the magnets Fe and FeSn, at 1.7 and 2.6 times the measured."}, "notes": ["BoltzTraP2 interpolated the bands from 240 irreducible k-points. The sums over the Fermi surface are at 300 K, without spin–orbit coupling. The plasma frequency is Drude's, unscreened. All electrons are taken to have one mean free path λ, which isn't calculated. Correlations that make electrons heavier are left out."], "structure": {"cell": {"a": 6.852, "b": 15.816, "c": 7.161}, "sites": [["La", "8e", 0.25, 0.0181, 0.25], ["La", "8f", 0, 0.1748, 0.9451], ["Ge", "8f", 0, 0.1352, 0.5261], ["N", "4a", 0, 0, 0]], "relaxed_in": "r²SCAN", "starting_structure": "a calculated one from the Alexandria database"}, "values": {"plasma_frequency_eV": 2.21, "rms_fermi_velocity_1e5_m_per_s": 2.97, "resistivity_times_mean_free_path_1e-16_ohm_m2": 32.1, "lowest_plasma_frequency_eV": 2.0, "highest_plasma_frequency_eV": 2.42, "resistivity_times_mean_free_path_along_best_axis_1e-16_ohm_m2": 25.7, "resistivity_times_mean_free_path_along_worst_axis_1e-16_ohm_m2": 38.0}, "ground_state": {"method": "r²SCAN", "program": "dft", "energy_above_hull_meV_per_atom": 50, "magnetic_order": "none"}, "notes_on_the_results": {"notes": ["The plasma frequency is 2.42 eV along c, 2.19 along a and 2.00 along b, with a root mean square of 2.21. On their own k-mesh, these sums have 0.59 states per eV and atom at the Fermi level.", "The resistivity times λ is 25.7 × 10⁻¹⁶ Ω m² along c, 35.4 along a and 38.0 along b, with a harmonic mean of 32.1."]}, "run_times": {"this_property": ["r²SCAN single point with band energies, 5 runs (14 atoms, 120 k-points): from 12 s (bands at 42 k-points) to 37 s (bands at 320 k-points) on 16 vCPUs, summing to 2.5 min.", "BoltzTraP2, band interpolation and Boltzmann transport, 3 runs (14 atoms, 6 bands): from 2 s (240 irreducible k-points) to 3 s (115 irreducible k-points) on 4 vCPUs (Intel Xeon), summing to 8 s.", "Together these used 40 vCPU-minutes."]}}